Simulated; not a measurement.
{"formula": "PrCo2B2C", "space_group": "I4/mmm", "property": "plasma frequency and Fermi velocity", "method": {"name": "r²SCAN", "program": "Our DFT code and BoltzTraP2 26.3.1", "known_error": "In our tests on 28 metals, its plasma frequencies missed the measured ones by 13% in the median and were mostly too high, most of all in the magnets Fe and FeSn, at 1.7 and 2.6 times the measured."}, "notes": ["BoltzTraP2 interpolated the bands from 355 irreducible k-points. The sums over the Fermi surface are at 300 K, without spin–orbit coupling. The plasma frequency is Drude's, unscreened. All electrons are taken to have one mean free path λ, which isn't calculated. Correlations that make electrons heavier are left out.", "These are the figures of the magnetic order that is given, and can change much with that order.", "The remaining notes are on the crystal's structure and ground state.", "Pr is calculated as trivalent, with its 4f electrons held in the core, so their moment and levels are left out. Its PAW file is pslibrary's, regenerated with an added f projector that was set by agreement with VASP.", "r²SCAN puts the magnetic metals Cr, Fe and Co too low in energy beside many of their compounds, so one that has been made can seem unstable, most of all where that element is among its competing phases.", "r²SCAN can give a metal moments that are too large, or that the real one lacks, and can choose the wrong order."], "structure": {"cell": {"a": 3.657, "c": 10.328}, "sites": [["Pr", "2a", 0, 0, 0], ["Co", "4d", 0, 0.5, 0.25], ["B", "4e", 0, 0, 0.3542], ["C", "2b", 0, 0, 0.5]], "relaxed_in": "r²SCAN", "starting_structure": "a calculated one from the Materials Project"}, "values": {"plasma_frequency_eV": 3.22, "rms_fermi_velocity_1e5_m_per_s": 3.66, "resistivity_times_mean_free_path_1e-16_ohm_m2": 18.5, "lowest_plasma_frequency_eV": 2.16, "highest_plasma_frequency_eV": 3.64, "resistivity_times_mean_free_path_along_best_axis_1e-16_ohm_m2": 14.2, "resistivity_times_mean_free_path_along_worst_axis_1e-16_ohm_m2": 46.3}, "ground_state": {"method": "r²SCAN", "program": "our DFT code", "energy_above_hull_meV_per_atom": 86, "magnetic_order_without_4f_moments": "antiferromagnetic"}, "notes_on_the_results": {"notes": ["The plasma frequency is 3.64 eV in the ab plane and 2.16 along c, with a root mean square of 3.22. On their own k-mesh, these sums have 0.34 states per eV and atom at the Fermi level.", "The resistivity times λ is 14.2 × 10⁻¹⁶ Ω m² in the ab plane and 46.3 along c, with a harmonic mean of 18.5."]}, "run_times": {"this_property": ["Our DFT code, r²SCAN single point with band energies, 5 runs (12 atoms, 726 k-points, spin-polarised): from 14 s (bands at 60 k-points) to 58 s (bands at 320 k-points) on 16 vCPUs (AMD EPYC), summing to 2.4 min.", "BoltzTraP2, band interpolation and Boltzmann transport, 3 runs (12 atoms, 16 bands): from 5 s (60 irreducible k-points) to 10 s (355 irreducible k-points) on 4 vCPUs (AMD EPYC), summing to 23 s.", "Together these used 40 vCPU-minutes."]}}